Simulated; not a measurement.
{"material": "amorphous SiO₂/largely crystalline HfO₂ with an oxide layer of 75% C and 25% Lu", "family": "dipole layers between amorphous silica and largely crystalline hafnia", "design": {"dopant": "Lu", "codopant": "C", "share": 75}, "added_cations_1e14_per_cm2": {"C": 5.44, "Lu": 1.81}, "method": "Learned potentials made this structure. NEP89 quenched the two films, and PET-MAD relaxed them, and then, with every mass set to 25 u, melted the middle of the stack at 5000 K, held it at 3200 K for 4.5 ps, cooled it to 1400 K in 9 ps and then to 100 K, and relaxed it. r²SCAN at 500 eV (PAW, Γ point, dipole correction) then relaxed it for up to 12 steps, towards 0.12 eV/Å. Atoms tagged 0 stayed where the potentials put them, and those tagged 2 moved as one body. The undoped stacks' and crystalline oxides' values were calculated beforehand in the DFT code, with the same PAW files. A threshold shift is the vacuum step of a blank, which is the same stack with a layer of HfO₂, less this stack's. In trials with C alone, no chain of bonds joined the silica to the hafnia in 12 of 16 cells. The shift of such a cell is that of two separate faces with the oxide between them, and not of a bonded gate stack. About half of the carbon was free CO₂.", "check_against_measurements": "This method missed its check: for six elements, differences between mean shifts were 0.32 V off, where 0.25 was allowed and predicting no change gives 0.44. That supports a large change's direction, and not its size. The other quantities are unchecked. No measured shift was compared for C. No measured shift was compared for Lu.", "limits": "There is no silicon channel, gate metal or fixed charge, and the layer was put at the interface by hand. The potentials have no explicit long-range electrostatics. PET-MAD's energies favour large dipoles more than r²SCAN's do, so it probably exaggerates differences between layers. The slab's free faces can set its gap. The melt's height is fixed by an assumed volume for each oxide, which the added thickness mostly repeats.", "note": "This is one small glass. Its step scatters from glass to glass by 0.6 to 1.2 V, depending on the layer, so only the mean of many is a prediction. A state's shares are as the DFT code divides it among the atoms, and another division would give other shares.", "zero_of_the_shifts": "The blank only adds HfO₂ to HfO₂, which should shift nothing, yet its vacuum step lies 0.26 ± 0.05 V from that of the stack with no layer, for an unknown cause. So the zero of these shifts is unsure by about that much, and those from the blank were mostly more negative than the measured ones.", "threshold_shift_of_all_cells_V": {"mean": -0.466, "standard_error": 0.112, "cells": 119, "mean_from_the_stack_with_no_layer": -0.196}, "r2SCAN": {"vacuum_step_hafnia_less_silica_eV": -0.413, "slab_gap_eV": 4.25, "highest_filled_state_shares": {"O": 0.93, "Si": 0.0, "Hf": 0.03, "Lu": 0.02, "C": 0.02}, "lowest_empty_state_shares": {"O": 0.63, "Si": 0.33, "Hf": 0.01, "Lu": 0.02, "C": 0.02}, "threshold_shift_V": -1.276, "largest_force_left_eV_per_angstrom": 0.423, "dopants": {"C": {"effective_coordination_number": 2.28, "oxygen_bond_angstrom": 1.2, "share_of_its_oxygens_on_Si": 0.0, "share_of_its_oxygens_on_Hf": 0.36}, "Lu": {"effective_coordination_number": 4.48, "oxygen_bond_angstrom": 2.156, "share_of_its_oxygens_on_Si": 0.2, "share_of_its_oxygens_on_Hf": 0.6}}, "Si_O_Si_bridges": 45, "oxygens_on_one_Si": 5, "O_O_bonds": 0}, "structure_from_the_learned_potentials": {"cell_angstrom": [10.5, 10.5, 30.0], "elements": "O O O O O O O O O Si O O Si Si O Si Si Si O O O O O O O Si O O O O O Si O O O O O O O O O O Si Si Si O Si O O O Si O O O Si Si O O Si Si Si O Si O Si Si O O Si O Si Si O Hf O O O O O O O Hf Hf O O O Hf Hf O Hf O O O Hf Hf O Hf O O O Hf O O O O O O Hf O O O O Hf O O Hf O Hf Hf O O O O Hf O Hf O O O O O Hf O Hf Hf O Hf Hf O Hf O Hf O O O O Lu O O O O O O C C O O C C C O O Lu C O O O", "tags": "10010001001010111010110111011000110111100011001000000010111011111011000022212112122111212112221111111212121121222111112212211211122222122122212211111111111111111111111", "positions_angstrom": [[10.124, 1.032, 15.026], [7.977, 2.748, 6.887], [0.426, 9.484, 7.469], [2.334, 7.978, 11.976], [2.584, 2.646, 5.759], [4.185, 0.449, 6.221], [9.515, 9.741, 5.283], [0.197, 6.558, 11.788], [2.039, 4.202, 7.786], [7.746, 1.691, 8.082], [0.117, 9.712, 12.518], [6.371, 1.012, 7.626], [2.351, 0.816, 9.458], [0.568, 9.525, 5.843], [5.713, 4.587, 14.996], [5.438, 5.535, 9.562], [8.982, 6.339, 14.512], [9.56, 9.828, 8.257], [6.77, 9.734, 10.031], [1.297, 8.131, 5.345], [8.534, 6.014, 10.223], [3.787, 1.348, 10.034], [8.597, 4.931, 5.645], [8.65, 8.168, 11.696], [7.442, 1.871, 9.689], [4.253, 1.326, 11.603], [0.085, 3.268, 6.258], [4.154, 6.228, 15.496], [5.999, 7.084, 9.594], [8.351, 9.051, 7.502], [9.152, 0.88, 8.087], [5.559, 10.349, 6.879], [1.082, 1.578, 10.159], [8.908, 9.483, 17.357], [2.138, 6.81, 7.521], [2.207, 9.779, 9.942], [9.793, 9.512, 9.822], [5.849, 1.114, 11.684], [2.49, 3.701, 10.383], [9.245, 4.48, 8.229], [2.243, 1.184, 7.912], [7.773, 6.522, 7.597], [9.076, 6.602, 11.639], [1.747, 6.483, 11.477], [9.147, 3.828, 6.721], [1.614, 5.299, 5.463], [0.991, 3.111, 10.582], [8.038, 7.598, 5.26], [1.598, 0.23, 5.51], [6.657, 4.666, 8.856], [1.607, 3.85, 6.267], [4.051, 5.562, 8.779], [10.165, 6.702, 6.625], [6.602, 9.758, 5.739], [7.11, 0.668, 10.744], [1.216, 6.734, 6.186], [3.413, 0.03, 12.21], [2.706, 5.383, 12.266], [5.637, 8.684, 9.542], [2.69, 1.112, 6.342], [3.571, 4.197, 11.531], [1.818, 6.173, 9.898], [9.443, 9.57, 11.442], [4.448, 8.711, 10.63], [3.065, 9.24, 11.218], [8.066, 5.465, 8.777], [4.97, 4.816, 10.973], [8.394, 0.327, 11.659], [8.619, 6.443, 6.224], [5.19, 9.317, 8.11], [2.451, 5.576, 8.534], [8.099, 9.102, 5.89], [5.582, 3.966, 22.923], [4.112, 7.467, 24.31], [2.817, 2.22, 24.685], [3.158, 9.052, 14.903], [5.259, 9.216, 24.736], [4.559, 3.856, 18.769], [8.007, 7.473, 15.199], [8.112, 3.968, 22.733], [6.603, 5.909, 17.281], [6.699, 5.716, 23.214], [1.448, 2.22, 23.21], [1.764, 2.24, 21.124], [1.621, 5.799, 21.041], [10.457, 6.984, 14.456], [1.449, 9.218, 23.208], [7.808, 7.686, 17.143], [0.01, 2.216, 24.737], [2.439, 0.384, 20.454], [6.857, 5.666, 21.059], [2.818, 9.221, 24.683], [2.816, 5.723, 24.684], [4.112, 0.466, 24.313], [2.866, 3.956, 20.43], [4.941, 1.821, 17.8], [5.728, 5.662, 19.265], [6.744, 0.326, 19.162], [1.74, 4.375, 18.878], [8.859, 5.051, 15.491], [8.454, 7.592, 20.662], [2.862, 7.468, 22.726], [9.453, 5.801, 20.623], [5.257, 5.716, 24.736], [4.002, 9.531, 20.209], [8.067, 5.719, 24.689], [6.916, 9.196, 21.086], [5.691, 9.059, 19.231], [0.332, 3.969, 22.924], [1.713, 9.118, 21.179], [0.333, 7.469, 22.923], [0.011, 9.218, 24.736], [9.363, 7.468, 24.316], [9.393, 9.277, 20.22], [9.866, 3.173, 19.862], [7.754, 4.178, 16.861], [6.097, 8.951, 13.337], [0.508, 5.832, 19.28], [4.111, 3.966, 24.314], [8.112, 0.468, 22.731], [6.297, 9.058, 17.27], [8.068, 2.22, 24.69], [8.114, 7.467, 22.731], [0.267, 9.049, 18.088], [4.115, 5.57, 20.637], [6.7, 2.218, 23.216], [1.589, 7.507, 19.021], [7.303, 4.176, 18.945], [4.54, 7.349, 19.047], [2.862, 0.469, 22.727], [5.584, 0.468, 22.923], [9.365, 0.467, 24.314], [0.334, 0.468, 22.919], [1.447, 5.72, 23.21], [3.011, 7.512, 20.511], [5.259, 2.217, 24.74], [6.7, 9.218, 23.213], [8.109, 0.401, 20.56], [5.586, 7.467, 22.922], [9.362, 3.968, 24.317], [8.068, 9.221, 24.688], [8.189, 4.08, 20.696], [2.86, 3.968, 22.729], [0.009, 5.718, 24.738], [7.348, 2.245, 21.103], [1.28, 0.061, 18.922], [0.897, 8.728, 14.219], [8.478, 5.933, 12.989], [3.822, 2.072, 19.743], [3.544, 9.471, 17.15], [9.602, 3.361, 17.677], [7.267, 2.444, 16.322], [10.28, 3.831, 11.117], [6.661, 9.64, 14.063], [4.512, 2.521, 18.689], [9.034, 1.456, 18.739], [7.2, 10.382, 14.792], [10.491, 2.041, 14.573], [3.198, 9.244, 16.073], [9.518, 2.649, 18.728], [0.993, 9.091, 16.302], [7.083, 7.466, 19.233], [7.408, 0.544, 17.128], [4.94, 5.416, 15.256], [0.379, 3.031, 14.127], [3.878, 2.773, 12.298], [9.61, 7.078, 18.228]]}, "structure_after_r2SCAN": {"cell_angstrom": [10.5, 10.5, 30.0], "elements": "O O O O O O O O O Si O O Si Si O Si Si Si O O O O O O O Si O O O O O Si O O O O O O O O O O Si Si Si O Si O O O Si O O O Si Si O O Si Si Si O Si O Si Si O O Si O Si Si O Hf O O O O O O O Hf Hf O O O Hf Hf O Hf O O O Hf Hf O Hf O O O Hf O O O O O O Hf O O O O Hf O O Hf O Hf Hf O O O O Hf O Hf O O O O O Hf O Hf Hf O Hf Hf O Hf O Hf O O O O Lu O O O O O O C C O O C C C O O Lu C O O O", "tags": "10010001001010111010110111011000110111100011001000000010111011111011000022212112122111212112221111111212121121222111112212211211122222122122212211111111111111111111111", "positions_angstrom": [[8.878, 0.998, 15.038], [7.977, 2.748, 6.887], [0.426, 9.484, 7.469], [2.327, 7.978, 11.944], [2.584, 2.646, 5.759], [4.185, 0.449, 6.221], [9.515, 9.741, 5.283], [0.182, 6.642, 11.852], [2.039, 4.202, 7.786], [7.746, 1.691, 8.082], [0.072, 9.673, 12.508], [6.371, 1.012, 7.626], [2.317, 0.857, 9.468], [0.568, 9.525, 5.843], [4.656, 4.932, 14.34], [5.438, 5.544, 9.568], [8.561, 6.236, 14.356], [9.56, 9.828, 8.257], [6.737, 9.741, 10.054], [1.297, 8.131, 5.345], [8.607, 6.088, 10.14], [3.758, 1.372, 10.037], [8.597, 4.931, 5.645], [8.593, 8.173, 11.696], [7.436, 1.88, 9.682], [4.233, 1.346, 11.603], [0.085, 3.268, 6.258], [3.161, 6.525, 15.124], [5.994, 7.093, 9.603], [8.351, 9.051, 7.502], [9.152, 0.88, 8.087], [5.559, 10.349, 6.879], [1.047, 1.661, 10.122], [8.227, 9.431, 16.907], [2.138, 6.81, 7.521], [2.135, 9.834, 9.974], [9.765, 9.502, 9.82], [5.826, 1.136, 11.667], [2.525, 3.734, 10.361], [9.245, 4.48, 8.229], [2.243, 1.184, 7.912], [7.773, 6.522, 7.597], [9.052, 6.618, 11.595], [1.718, 6.498, 11.454], [9.147, 3.828, 6.721], [1.614, 5.299, 5.463], [1.006, 3.195, 10.537], [8.038, 7.598, 5.26], [1.598, 0.23, 5.51], [6.657, 4.666, 8.856], [1.607, 3.85, 6.267], [4.051, 5.562, 8.779], [10.165, 6.702, 6.625], [6.602, 9.758, 5.739], [7.09, 0.684, 10.745], [1.216, 6.734, 6.186], [3.422, 0.033, 12.199], [2.669, 5.398, 12.249], [5.617, 8.689, 9.545], [2.69, 1.112, 6.342], [3.577, 4.218, 11.544], [1.772, 6.172, 9.881], [9.395, 9.571, 11.435], [4.372, 8.716, 10.553], [3.029, 9.263, 11.21], [8.066, 5.465, 8.777], [4.968, 4.842, 10.982], [8.377, 0.344, 11.65], [8.619, 6.443, 6.224], [5.19, 9.317, 8.11], [2.451, 5.576, 8.534], [8.099, 9.102, 5.89], [4.843, 4.021, 22.459], [3.373, 7.522, 23.846], [2.078, 2.274, 24.221], [2.9, 9.354, 14.822], [4.52, 9.271, 24.272], [3.719, 3.986, 18.457], [7.52, 7.399, 14.836], [7.373, 4.023, 22.269], [5.825, 5.912, 16.803], [5.96, 5.771, 22.75], [0.709, 2.274, 22.746], [1.024, 2.306, 20.67], [0.865, 5.833, 20.589], [10.055, 6.795, 14.515], [0.71, 9.273, 22.744], [7.089, 7.683, 16.741], [-0.729, 2.271, 24.273], [1.705, 0.452, 20.022], [6.111, 5.739, 20.599], [2.079, 9.276, 24.219], [2.077, 5.777, 24.22], [3.373, 0.521, 23.849], [2.106, 4.02, 20.01], [4.129, 2.114, 17.246], [4.929, 5.752, 18.834], [5.991, 0.379, 18.608], [0.938, 4.363, 18.468], [8.223, 4.947, 15.257], [7.698, 7.6, 20.171], [2.123, 7.523, 22.262], [8.692, 5.779, 20.189], [4.518, 5.77, 24.272], [3.269, 9.566, 19.812], [7.328, 5.774, 24.226], [6.141, 9.266, 20.597], [4.922, 9.138, 18.743], [-0.407, 4.024, 22.46], [0.957, 9.177, 20.71], [-0.406, 7.524, 22.459], [-0.728, 9.273, 24.272], [8.624, 7.523, 23.852], [8.613, 9.315, 19.771], [9.029, 3.017, 19.541], [6.951, 4.144, 16.512], [5.432, 8.366, 13.174], [-0.242, 5.854, 18.862], [3.372, 4.02, 23.85], [7.373, 0.523, 22.267], [5.593, 9.069, 16.754], [7.33, 2.275, 24.227], [7.375, 7.522, 22.268], [-0.44, 9.093, 17.737], [3.351, 5.714, 20.214], [5.961, 2.273, 22.752], [0.831, 7.534, 18.579], [6.442, 4.193, 18.538], [3.753, 7.439, 18.531], [2.123, 0.523, 22.263], [4.845, 0.523, 22.46], [8.626, 0.521, 23.85], [-0.406, 0.523, 22.456], [0.708, 5.774, 22.746], [2.271, 7.6, 20.055], [4.52, 2.272, 24.276], [5.961, 9.272, 22.749], [7.312, 0.44, 20.082], [4.847, 7.522, 22.459], [8.623, 4.022, 23.853], [7.329, 9.275, 24.225], [7.403, 4.106, 20.251], [2.121, 4.023, 22.265], [-0.73, 5.773, 24.274], [6.523, 2.273, 20.642], [0.523, 0.149, 18.509], [0.678, 8.434, 14.116], [8.315, 5.834, 12.778], [3.062, 2.088, 19.245], [3.033, 9.977, 17.052], [8.8, 3.394, 17.377], [6.472, 2.456, 15.842], [10.342, 3.988, 11.074], [5.94, 9.232, 13.743], [3.702, 2.658, 18.226], [8.301, 1.386, 18.251], [6.409, 10.165, 14.279], [9.454, 1.841, 14.463], [2.914, 9.654, 15.953], [8.739, 2.589, 18.359], [0.453, 9.14, 16.022], [6.28, 7.523, 18.773], [6.799, 0.516, 16.586], [3.922, 5.733, 14.748], [-0.449, 2.655, 13.9], [3.85, 2.787, 12.294], [8.79, 7.114, 17.945]]}, "run_times": ["melt and quench of 2 cells with the learned potential PET-MAD, 64 runs (167 atoms): 2,391 to 5,762 s each on 4 vCPUs (AMD EPYC, Intel Xeon).", "r²SCAN relaxation, 122 runs (167 atoms): 195 to 1,183 s each on 16 vCPUs (AMD EPYC, Intel Xeon).", "HSE06 single point, 4 runs (167 atoms): 502 to 599 s each on 16 vCPUs (AMD EPYC).", "r²SCAN relaxation (167 atoms): 534 s on 16 vCPUs (AMD EPYC)."]}